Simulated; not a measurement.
{"material": "amorphous La₅₉Ti₄₁ oxide", "nominal_atomic_percent": {"La": 21.81, "O": 63.03, "Ti": 15.16}, "how_its_cells_were_made": "The learned potential PET-MAD-S 1.6 cooled 6 melts of about 100 atoms (starting temperature 3800 to 4000 K) at 83 to 87 K/ps, with its pressure corrected to DFT's, to 45% of their starting temperature, and then to 300 K in a few ps. VASP, in r²SCAN+rVV10 without spin, then relaxed each glass's atoms and volume at 0 K. Springs kept the hot anions from pairing. So fast a quench leaves more disorder than a real glass has, and the composition may really crystallise or unmix.", "cell": "Number 6 of 6. One cell's values scatter about the glass's.", "atoms_in_the_cell": {"La": 22, "O": 63, "Ti": 15}, "structure": {"method": "A learned potential's quench, last relaxed in r²SCAN+rVV10 by our DFT code.", "cubic_cell_side_angstrom": 11.273, "positions_angstrom": {"La": [[0.83, 0.16, 10.02], [3.11, 2.49, 0.61], [6.39, 7.67, 10.02], [3.23, 2.56, 6.38], [8.87, 5.27, 8.32], [1.67, 5.81, 5.92], [8.27, 8.98, 3.46], [0.44, 3.41, 2.74], [4.64, 0.41, 9.14], [8.49, 10.67, 9.15], [4.71, 0.48, 3.67], [6.19, 9.83, 6.41], [2.51, 9.72, 6.06], [5.63, 6.21, 6.1], [4.41, 8.24, 3.34], [7.2, 2.14, 0.31], [8.91, 5.39, 4.39], [0.85, 10.91, 2.92], [4.83, 4.5, 9.13], [10.5, 2.7, 6.54], [2.55, 6.42, 0.36], [10.49, 8.33, 0.33]], "O": [[7.37, 1.94, 2.67], [6.15, 9.95, 4.07], [3.0, 10.24, 3.76], [4.86, 10.66, 1.5], [7.9, 10.85, 1.91], [8.71, 9.55, 6.09], [0.09, 5.52, 3.85], [2.42, 4.5, 1.86], [9.54, 11.17, 4.33], [8.09, 9.19, 11.06], [7.24, 4.51, 2.56], [3.89, 4.82, 6.97], [1.29, 10.21, 0.66], [10.44, 1.34, 2.15], [3.08, 0.44, 10.87], [4.57, 8.26, 5.66], [8.11, 6.79, 6.38], [1.28, 7.71, 10.01], [0.63, 6.9, 1.55], [5.24, 2.56, 7.74], [1.88, 9.91, 8.6], [1.34, 3.77, 7.25], [6.76, 6.94, 3.82], [2.29, 3.8, 4.48], [3.14, 8.38, 1.38], [4.07, 0.31, 6.09], [5.15, 2.6, 10.69], [9.49, 1.31, 10.59], [3.7, 6.01, 4.42], [9.62, 2.82, 4.21], [0.69, 0.34, 5.44], [6.48, 1.71, 5.1], [10.6, 8.97, 2.6], [10.74, 3.57, 9.01], [4.07, 6.88, 9.64], [1.55, 7.87, 4.33], [8.44, 3.83, 10.49], [2.13, 7.63, 7.5], [4.73, 5.9, 2.02], [10.63, 9.57, 9.5], [2.56, 4.4, 10.05], [7.21, 8.93, 8.37], [6.8, 4.3, 5.24], [2.4, 1.87, 8.66], [4.19, 9.4, 10.41], [2.15, 1.57, 2.47], [9.48, 6.4, 10.5], [6.83, 0.48, 7.73], [10.44, 7.2, 7.91], [4.36, 9.4, 7.94], [11.27, 9.22, 6.61], [6.57, 0.06, 10.64], [10.08, 0.48, 7.48], [8.86, 6.61, 1.96], [4.76, 3.15, 3.28], [0.82, 2.5, 10.85], [6.94, 5.8, 0.23], [10.16, 4.06, 1.01], [9.96, 7.55, 4.67], [10.16, 4.87, 6.33], [6.53, 5.83, 8.44], [6.37, 8.27, 1.53], [8.26, 2.98, 7.4]], "Ti": [[9.08, 1.31, 3.27], [6.54, 3.25, 3.79], [1.42, 3.37, 9.1], [10.18, 2.96, 10.7], [3.24, 8.4, 8.91], [6.78, 10.06, 0.82], [3.54, 4.61, 3.33], [10.44, 10.75, 6.05], [8.81, 5.42, 0.53], [6.78, 2.1, 6.88], [6.51, 6.28, 2.05], [0.48, 8.42, 8.51], [3.33, 10.02, 0.6], [0.2, 7.34, 3.31], [9.51, 7.93, 6.41]]}}, "density": {"method": "The volume that VASP's r²SCAN+rVV10 gave after the learned potential's quench.", "known_error": "It was 4% from the measured density (root mean square) in 45 oxide glasses and dense films.", "g_per_cm3": 5.54}, "thermal_conductivity": {"method": "Calculated by the harmonic theory of Allen and Feldman, in r²SCAN+rVV10 without spin, by our plane-wave PAW DFT code. That relaxed the cell's atoms again at its volume, to 0.003 eV/Å, and found its force constants by perturbation theory, at 500 eV and Γ. They were interpolated to 4×4×4 wavevectors, with the long-ranged forces of the Born charges. A mode's diffusivity sums its couplings to the others by the heat flux, and we gave that sum's delta function a Gaussian's standard deviation of 0.98 meV, which is four spacings of the lower half of the modes. The modes have Bose–Einstein statistics, and the structure is frozen at every temperature. Anharmonicity, the long free paths of sound waves, any electrons' heat and a film's interfaces are left out.", "known_error": "It usually reads low, and it failed its check on films. For about 55 bulk oxide glasses at room temperature, it gave a median 0.8 of the measured value, and 0.65 to 1.1 for eight in ten. About a quarter of those were measured as diffusivities, which we multiplied by our own heat capacities. For 19 oxide and nitride films the median was 0.8 too, but that range was 0.5 to 1.6, and it predicted the changes between one laboratory's films no better than assuming none. In–Zn and In–Ga–Zn oxides read 0.45 to 0.75, and no oxide of Hf or Zr could be checked. Other temperatures are nearly unchecked, and the cold values can be much lower still, as Si₃N₄'s was at 100 K.", "at_300_k_w_per_m_k": 0.793, "along_x_y_and_z_at_300_k_w_per_m_k": [0.773, 0.791, 0.816], "by_temperature_w_per_m_k": {"100 K": 0.417, "150 K": 0.563, "200 K": 0.668, "250 K": 0.742, "300 K": 0.793, "400 K": 0.857, "500 K": 0.892, "600 K": 0.913}}, "dielectric_response": {"method": "Perturbation theory in r²SCAN+rVV10 by our DFT code, on a shifted 2×2×2 mesh, with the ions' part from the harmonic modes at Γ. One soft mode can dominate that part in a cell.", "known_error": "These weren't themselves checked against measurements. In 356 oxide cells both constants were a median 2% above those of a method in VASP, whose static constant erred by about 25% against measured oxides. That one was 1.6 to 1.8 times too high for five of nine films with much La or Zr, and only 0.4 to 0.6 of the four highest measured constants, those of Nb₂O₅, SrTa₂O₆, LaLuO₃ and a bismuth borate.", "electronic_dielectric_constant": 4.53, "static_dielectric_constant": 23.7, "mean_born_charges_e": {"La": 4.24, "O": -2.54, "Ti": 4.43}}, "run_times": ["r²SCAN+rVV10 relaxation, perturbation theory with a field and Allen–Feldman sums in our DFT code (100 atoms): 451 s on 16 vCPUs (AMD EPYC)."]}